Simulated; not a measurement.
{"formula": "NaLi4Cl5", "space_group": "C2/m", "property": "refractive index and optical absorption", "method": {"name": "r²SCAN by independent particles, moved to HSE06's gap, without excitons, local fields, phonons or spin–orbit coupling", "program": "dft", "known_error": "In our tests on 54 crystals with direct gaps over 1.2 eV, it missed the refractive index measured below the gap by 3% on average, while Abbe numbers were about a quarter too high, and absorption near the edge was often only half the measured."}, "notes": ["The onsets rest on HSE06's gap, which is too narrow in such halides, and leave out excitons, which lower a real edge and so take back part of that error. In our tests on five, that gap lay from 1.5 eV under the measured edge of absorption to 0.3 above it.", "The remaining notes are on the crystal's structure and ground state.", "The gap of a halide in r²SCAN is typically 25 to 35% too narrow, by our tests."], "structure": {"cell": {"a": 12.245, "b": 3.68, "c": 9.086, "beta": 119.41}, "sites": [["Na", "2a", 0, 0, 0], ["Li", "4i", 0.1966, 0, 0.7929], ["Li", "4i", 0.4001, 0, 0.596], ["Cl", "2c", 0, 0, 0.5], ["Cl", "4i", 0.2051, 0, 0.3098], ["Cl", "4i", 0.3943, 0, 0.1108]], "relaxed_in": "r²SCAN", "starting_structure": "a calculated one from the Alexandria database"}, "values": {"refractive_index_at_long_wavelengths": 1.68, "electronic_permittivity": 2.82, "refractive_index_at_589_nm": 1.7, "birefringence_at_long_wavelengths": 0.001, "birefringence_at_589_nm": 0.001, "abbe_number": 51, "onset_of_direct_absorption_at_1_per_μm_eV": 7.39, "onset_above_band_gap_eV": 0.01, "onset_of_direct_absorption_at_10_per_μm_eV": 7.94, "direct_absorption_at_589_nm_per_μm": 0, "efficiency_of_an_ideal_solar_cell_0.5_μm_thick_by_direct_absorption_percent": 0.0}, "ground_state": {"method": "r²SCAN", "program": "dft", "energy_above_hull_meV_per_atom": 12, "magnetic_order": "none"}, "notes_on_the_results": {"notes": ["Every transition is moved up by 0.52 eV, which makes the least direct gap 7.38 eV, as in HSE06. That is also its band gap.", "The transition across r²SCAN's least direct gap, at Γ, is allowed: its Kane energy 2|p|²/m is 10.65 eV, as a mean over polarisations. That is summed over the 3 transitions within about 0.03 eV of the lowest.", "The polarisations' onsets lie close together: their spread, from where one reaches 1 per μm to where all do, is 0.01 eV.", "Up to 14 eV, the mean ε₂, smoothed by 0.1 eV, has peaks of 6.8 at 10.2 eV and 6.8 at 11.8 eV."]}, "run_times": {"this_property": ["HSE06 single point with band energies (10 atoms, 30 k-points, bands at 5 k-points): 7 s on 16 vCPUs (Intel Xeon).", "r²SCAN single point with independent-particle optics (10 atoms, 108 k-points, 70 bands, k·p interpolation between the k-points): 85 s on 4 vCPUs (Intel Xeon).", "r²SCAN single point with independent-particle optics (10 atoms, 108 k-points, 1 k-point for the optics, 27 empty bands): 16 s on 4 vCPUs (Intel Xeon).", "Together these used 8.6 vCPU-minutes."]}}